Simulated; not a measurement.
{"film": "amorphous In–Ga–Zn oxide (In:Ga:Zn = 1:2:1)", "defect": "one added H", "series": "Added H atoms in amorphous In–Ga–Zn oxide (In:Ga:Zn = 1:2:1), from site to site", "method": "Plane-wave PAW DFT in our DFT code, at the one k-point (¼, ¼, ¼) and at the film's own fixed lattice. r²SCAN found the structures, with the middle of a smooth cutoff at 330 eV in the searches and then at 540 eV. HSE06, DD-PBE0 and HISS are single points at those structures, at 510 eV. DD-PBE0 has 1/ε∞ = 0.287 of exact exchange, by the film's calculated ε∞, and HISS is a double range-separated hybrid. An even number of electrons was relaxed without spin, and then tested for a lower magnetic state in r²SCAN, but in the hybrids only at saddles with a narrow gap. \"HSE06, relaxed\" is no single point, but has each structure converged again in HSE06. At each charge DFT relaxed starting structures about the site, and for a full shell that stayed there a learned potential proposed more. The lowest form at the site was taken, which needn't be the lowest in the cell. Where hops were searched, it then settled, step by step, into any lower minimum that it reaches with its electrons kept, either over less than 0.2 eV or, if that minimum is no hop away, by a way no higher than its lowest hop. Values are for the settled form unless they say otherwise. H was searched throughout one sphere, of radius 3.5 Å about an O, so its forms lie at different places. At +1 it's a hydroxyl. At −1 it was searched as H⁻ on metal, and separately as a hydroxyl beside two electrons that metals trap within 4.2 Å of the H, and a level takes the lower of those in each method unless it says otherwise. That second search mostly began by drawing two metals together as the O between them made way. It had no learned potential, hops or settling, so how fast its form arises is unknown, and charge 0 wasn't started from it. A hop moves an O or H by over 1.5 Å to another site, or changes what an H is bonded to. It keeps any trapped electrons at every minimum and saddle on its way, and in r²SCAN has a barrier back of at least 0.15 eV. Its barrier is r²SCAN's highest saddle over the start, with no zero-point energy or correction for images. Where it has several, those within 0.1 eV of that one were tested too, and some lower ones, as where its prefactor is large. Its rate adds the waiting time over any of them that lengthens the wait by a quarter or more in some method. An untested one may still be the slowest. A rate is along that one way, and counts no time in any minimum but the start. A hop's end may fall further. A single hop may be undone, so these aren't the activation energies of diffusion. Climbing-image nudged elastic bands (NEBs) ran towards the likeliest neighbouring minima. A saddle was sought at each hump, and any that converged was relaxed down both sides, until saddles, or NEBs with no hump, joined the two ends, or a few rounds had run. The lowest hops found are given, with each sort of end in turn. Rates are from harmonic transition-state theory with quantum modes and no thermal expansion, times Skodje and Truhlar's tunnelling factor for a parabolic barrier. A prefactor is one saddle's rate divided by exp(−barrier/kT), so it includes the zero-point energy, which the barrier leaves out. Every method's rate has r²SCAN's prefactor, in which any other mode within 15 cm⁻¹ of zero counts as 15. The modes are the whole cell's, at the lower cutoff. Structures and charges are r²SCAN's. In, Ga and Zn count as bonded to O within 2.65, 2.35 and 2.5 Å, and to H within 2.45, 2.2 and 2.25. A bond to O is broken or made if it passes that by 0.15 Å on both sides. Coordinates are in Å from the O, the vacant site, the H or the middle of two H.", "film's_making": "The film is modelled by 8 cubic, periodic and stoichiometric cells of 171 atoms, with no surface and no hydrogen of their own. A learned potential cooled each from a melt, at 10 K/ps from 1,900 to 700 K, at no pressure. r²SCAN relaxed the cells to zero pressure, though a cube keeps a shear stress of about 1 GPa, and aged them: it put a vacancy (neutral, and +2) or a proton at each O, or a hydride beside each metal atom, relaxed, undid that and relaxed again, and kept any form that was over 0.04 eV lower with no O–O or metal–metal bond. A wider search can still find lower ones. A sputtered or ALD film isn't made so, and its structure may differ.", "known_errors": "At 34 sites r²SCAN's search was repeated with twice the effort and another seed. Of their 50 lowest barriers, 37 stayed within 0.05 eV. The rest moved by a median of 24%, and three several-fold, mostly as the defect began in another form. At the full cutoff and with opposite finite differences, 12 hops' r²SCAN prefactors moved by 0.08 of a decade (root mean square; 20%), but the harmonic approximation itself wasn't tested. Converged again in cells eight times as large, in r²SCAN at the lower cutoff, 61 barriers moved by 0.10 eV (root mean square; 12% of their mean), and most where the defect rearranges the film widely. Nine more had saddles whose filled level lay over r²SCAN's conduction edge or within 0.3 eV of it, and at least four of those ionised. Even with their electrons kept at the defect, the nine fell by 25% on average (17% in HSE06 at those structures), and two by over 75%. At the same structures, 31 r²SCAN barriers differed in VASP by 0.05 eV (root mean square; 6%). Against the RPA at the same structures, 36 barriers of defects with H were on average 12% lower in r²SCAN, and 7 to 8% in HSE06 and DD-PBE0, while HISS's scattered by 12%. For 24 of bare vacancies, the root mean square difference was 5% in HSE06 and DD-PBE0, 10% in r²SCAN and 14% in HISS. ", "lab_check": "We found no measurement of single hops in a film, or of H⁻'s, so only H⁺'s long-range diffusion was tested. For H⁺ in crystalline In₂O₃, HSE06's diffusivity at 450 °C was 6 times the measured one, within our bar of 30 times, but its activation energy was 44% (0.21 eV) too high, which misses our bar of 25%. In amorphous InGaZnO₄, HSE06's diffusivity (a geometric mean of eight cells) was off from four measured ones by a factor of 12 (from the logarithms' root mean square), within the bar of 30, being about 12 times too low at 100 °C and 19 times too high at 400. Its activation energy was 54% (0.44 eV) over the slope through those four, which misses the bar of 25%, and the other methods' were 46 to 68% over. The search was widened after the first comparison, in which HSE06 had a factor of 14 and 61%. The four are from one study, by way of a later paper's figure, of films rich in H whose ratio we took to be 1:1:1, and don't lie on one line: deuterium's slope up to 200 °C is 0.89 eV, and H's from 300 °C is 1.29. In crystalline ZnO, where we set no bar as measured slopes disagree, HSE06's diffusivity at 300 °C was about 85 times two measured ones, which traps may lower. Models of films' anneals and transistors' drift that were built on like calculations have missed their tests against measurements.", "cell": {"atoms": "In18 Ga36 Zn18 O99", "side_Å": 13.02, "film's_density_g/cm³": 5.66}, "site": "cell 6, site 161, an O that was chosen at random, apart from its cell's others", "charges": [{"charge": "+1", "start": {"hydrogen_is": "a hydroxyl", "hydrogen": [{"nearest_O_Å": 0.976, "next_O_Å": 2.12, "between_those_O_Å": 3.06, "nearest_O's_metals": "Ga at 1.89 Å (5 O), Zn at 2.00 Å (4 O)", "Bader_charge_e": 0.61}]}, "search": "16 relaxations at neighbouring places, 28 NEBs and 34 saddles", "hops": [{"hop": "the proton moves to another O", "saddles_on_the_way": 2, "at_the_highest": "a rearrangement on the way", "H_moves_Å": [1.34], "film's_change": {"furthest_move": "Ga by 1.15 Å", "move_over_0.5_Å": "2 Ga and 1 In", "bonds_broken": "1 Ga–O", "bonds_made": "1 In–O and 3 Ga–O"}, "saddle": {"its_unstable_mode_moves_most": "Ga", "hydrogen": [{"nearest_O_Å": 0.978, "next_O_Å": 2.3, "between_those_O_Å": 3.23, "nearest_O's_metals": "Ga at 1.91 Å (4 O), Ga at 2.08 Å (4 O)", "Bader_charge_e": 0.6}], "moving_O's_metals": "Ga at 1.85 Å (4 O), In at 2.03 Å (5 O)", "atoms_within_3.5_Å_of_the_moving_O_xyz": "O 0.00 0.00 0.00; Ga -0.20 -1.41 -1.18; In 1.11 1.64 -0.44; Ga -2.28 -0.65 0.70; O -1.86 -1.96 -0.47; O -0.73 -0.33 -2.72; O -1.56 -0.70 2.38; O 0.85 -2.78 -0.44; Zn 2.25 -1.97 0.72; O 1.48 -1.34 2.43; O -0.14 2.49 -1.94; O -3.08 0.91 0.12; O 2.85 1.39 0.99; Ga 2.28 0.35 2.46; Zn -0.32 -2.12 2.62", "imaginary_wavenumber_cm⁻¹": 55}, "end": {"hydrogen_is": "a hydroxyl", "hydrogen": [{"nearest_O_Å": 0.971, "next_O_Å": 2.42, "between_those_O_Å": 3.0, "nearest_O's_metals": "Ga at 1.87 Å (4 O), In at 2.34 Å (6 O)", "Bader_charge_e": 0.6}]}, "end_over_the_start_eV": {"r²SCAN": 0.3, "HSE06": 0.42, "DD-PBE0": 0.45, "HISS": 0.58, "HSE06, relaxed": 0.42}, "barrier_eV": {"r²SCAN": 0.52, "HSE06": 0.58, "DD-PBE0": 0.59, "HISS": 0.61, "HSE06, relaxed": 0.58}, "barrier's_range_across_methods": {"eV": 0.09, "percent_of_their_mean": 16}, "zero-point_change_eV": -0.01, "rates": {"100 °C": {"prefactor_THz": 4.2, "log10_of_the_rate_per_second": {"r²SCAN": 5.6, "HSE06": 4.8, "DD-PBE0": 4.7, "HISS": 4.4, "HSE06, relaxed": 4.7}, "range_in_decades": 1.2, "H's_rate_over_D's": 1.0}, "250 °C": {"prefactor_THz": 4.2, "log10_of_the_rate_per_second": {"r²SCAN": 7.6, "HSE06": 7.0, "DD-PBE0": 7.0, "HISS": 6.7, "HSE06, relaxed": 7.0}, "range_in_decades": 0.9, "H's_rate_over_D's": 1.0}, "400 °C": {"prefactor_THz": 4.2, "log10_of_the_rate_per_second": {"r²SCAN": 8.7, "HSE06": 8.3, "DD-PBE0": 8.2, "HISS": 8.0, "HSE06, relaxed": 8.2}, "range_in_decades": 0.7, "H's_rate_over_D's": 1.0}}, "notes": ["In HISS there is little or no barrier back, so the end wouldn't last."]}, {"hop": "the proton moves to another O", "saddles_on_the_way": 3, "H_moves_Å": [5.32], "film's_change": {"furthest_move": "Ga by 1.03 Å", "move_over_0.5_Å": "1 Ga, 1 In and 1 O", "bonds_broken": "1 Ga–O", "bonds_made": "1 In–O and 1 Ga–O"}, "saddle": {"its_unstable_mode_moves_most": "H", "hydrogen": [{"nearest_O_Å": 1.189, "next_O_Å": 1.31, "between_those_O_Å": 2.49, "nearest_O's_metals": "Ga at 1.90 Å (5 O), Zn at 2.01 Å (4 O)", "Bader_charge_e": 0.59}], "atoms_within_3.5_Å_of_the_moving_H_xyz": "H 0.00 0.00 0.00; O -0.38 -1.12 -0.12; O 0.22 1.26 0.30; Ga -0.86 0.96 1.75; Ga -2.07 -0.57 -0.79; O -1.19 0.71 -2.13; O 1.81 -0.03 -1.86; O -2.38 1.00 0.34; Zn -0.61 -2.08 1.62; In 2.23 -1.57 -0.53; O -0.49 -0.52 2.72; In -0.99 2.52 -0.89; Ga 0.31 -0.01 -3.02; O 2.29 -1.51 1.57; O 1.55 1.48 2.75", "imaginary_wavenumber_cm⁻¹": 944}, "end": {"hydrogen_is": "a hydroxyl", "hydrogen": [{"nearest_O_Å": 0.991, "next_O_Å": 1.66, "between_those_O_Å": 2.64, "nearest_O's_metals": "Ga at 1.87 Å (4 O), In at 2.10 Å (6 O)", "Bader_charge_e": 0.63}]}, "end_over_the_start_eV": {"r²SCAN": 0.16, "HSE06": 0.24, "DD-PBE0": 0.25, "HISS": 0.34, "HSE06, relaxed": 0.24}, "barrier_eV": {"r²SCAN": 1.05, "HSE06": 1.15, "DD-PBE0": 1.19, "HISS": 1.36, "HSE06, relaxed": 1.16}, "barrier's_range_across_methods": {"eV": 0.31, "percent_of_their_mean": 26}, "zero-point_change_eV": -0.13, "rates": {"100 °C": {"prefactor_THz": 210.0, "log10_of_the_rate_per_second": {"r²SCAN": 0.1, "HSE06": -1.3, "DD-PBE0": -1.8, "HISS": -4.1, "HSE06, relaxed": -1.3}, "range_in_decades": 4.2, "H's_rate_over_D's": 4.6}, "250 °C": {"prefactor_THz": 53.0, "log10_of_the_rate_per_second": {"r²SCAN": 3.6, "HSE06": 2.6, "DD-PBE0": 2.2, "HISS": 0.6, "HSE06, relaxed": 2.5}, "range_in_decades": 3.0, "H's_rate_over_D's": 2.9}, "400 °C": {"prefactor_THz": 26.0, "log10_of_the_rate_per_second": {"r²SCAN": 5.5, "HSE06": 4.8, "DD-PBE0": 4.5, "HISS": 3.2, "HSE06, relaxed": 4.7}, "range_in_decades": 2.3, "H's_rate_over_D's": 2.3}}}, {"hop": "the proton moves to another O", "saddles_on_the_way": 1, "H_moves_Å": [1.91], "film's_change": {"furthest_move": "O by 0.60 Å", "move_over_0.5_Å": "1 O and 1 In", "bonds_made": "1 In–O"}, "saddle": {"its_unstable_mode_moves_most": "H", "hydrogen": [{"nearest_O_Å": 1.123, "next_O_Å": 1.43, "between_those_O_Å": 2.5, "nearest_O's_metals": "Ga at 1.95 Å (4 O), Zn at 2.13 Å (4 O), In at 2.20 Å (4 O)", "Bader_charge_e": 0.63}], "atoms_within_3.5_Å_of_the_moving_H_xyz": "H 0.00 0.00 0.00; O 0.93 -0.41 -0.47; O -0.86 0.99 0.55; Ga 0.16 -0.64 -2.24; In 1.91 1.36 0.40; O -1.56 -1.11 -1.89; Zn -1.10 0.55 2.44; Ga -2.35 1.99 0.01; O 0.11 -0.88 2.96; Zn 2.38 -1.95 -0.31; O -0.21 1.03 -2.95; O 1.40 2.77 -0.99; O 1.91 1.21 2.46", "imaginary_wavenumber_cm⁻¹": 569}, "end": {"hydrogen_is": "a hydroxyl", "hydrogen": [{"nearest_O_Å": 0.976, "next_O_Å": 2.48, "between_those_O_Å": 2.89, "nearest_O's_metals": "Ga at 1.99 Å (4 O), Zn at 2.03 Å (4 O), In at 2.32 Å (5 O)", "Bader_charge_e": 0.61}]}, "end_over_the_start_eV": {"r²SCAN": 0.86, "HSE06": 0.96, "DD-PBE0": 0.98, "HISS": 1.06, "HSE06, relaxed": 0.96}, "barrier_eV": {"r²SCAN": 1.1, "HSE06": 1.18, "DD-PBE0": 1.23, "HISS": 1.35, "HSE06, relaxed": 1.18}, "barrier's_range_across_methods": {"eV": 0.26, "percent_of_their_mean": 21}, "zero-point_change_eV": -0.15, "rates": {"100 °C": {"prefactor_THz": 530.0, "log10_of_the_rate_per_second": {"r²SCAN": -0.1, "HSE06": -1.3, "DD-PBE0": -1.8, "HISS": -3.5, "HSE06, relaxed": -1.3}, "range_in_decades": 3.5, "H's_rate_over_D's": 3.4}, "250 °C": {"prefactor_THz": 170.0, "log10_of_the_rate_per_second": {"r²SCAN": 3.7, "HSE06": 2.8, "DD-PBE0": 2.4, "HISS": 1.2, "HSE06, relaxed": 2.8}, "range_in_decades": 2.5, "H's_rate_over_D's": 2.5}, "400 °C": {"prefactor_THz": 92.0, "log10_of_the_rate_per_second": {"r²SCAN": 5.8, "HSE06": 5.1, "DD-PBE0": 4.8, "HISS": 3.8, "HSE06, relaxed": 5.1}, "range_in_decades": 1.9, "H's_rate_over_D's": 2.1}}}]}, {"charge": "−1", "start": {"hydrogen_is": "H on metal", "hydrogen": [{"nearest_O_Å": 2.577, "its_metals": "Ga at 1.61 Å (4 O)", "Bader_charge_e": -0.44}]}, "search": "41 relaxations at neighbouring places, 25 NEBs and 31 saddles", "ionising": "It can give electrons to the conduction band, as it becomes a hydroxyl. In r²SCAN the lowest such way found has its top 1.33 eV over the start. That is only an upper bound, and has no rate, since the band lies well over its true edge at this k-point.", "hops": [{"hop": "H moves among the metals", "saddles_on_the_way": 4, "H_moves_Å": [2.92], "film's_change": {"furthest_move": "O by 1.50 Å", "move_over_0.5_Å": "2 O, 1 Zn and 1 In", "bonds_broken": "1 In–O, 2 Ga–O and 2 Zn–O", "bonds_made": "2 In–O and 2 Zn–O"}, "saddle": {"its_unstable_mode_moves_most": "O", "hydrogen": [{"nearest_O_Å": 2.521, "its_metals": "Ga at 1.55 Å (3 O)", "Bader_charge_e": -0.35}], "moving_O's_metals": "Zn at 1.88 Å (4 O), Zn at 1.94 Å (5 O), In at 2.06 Å (6 O)", "atoms_within_3.5_Å_of_the_moving_O_xyz": "O 0.00 0.00 0.00; Zn -1.00 -1.03 1.21; Zn 0.24 1.87 -0.48; In 1.17 -0.91 -1.43; H 1.21 -0.85 2.05; Ga 1.56 0.66 2.08; O 1.30 1.29 -2.12; O 2.06 1.95 0.70; O -0.56 -0.76 -2.77; O -1.33 2.50 0.75; O -0.95 0.16 2.89; O -0.65 -3.01 0.65; O 2.00 -2.49 0.04; Zn -2.36 -0.82 -2.24", "imaginary_wavenumber_cm⁻¹": 88}, "end": {"hydrogen_is": "H on metal", "hydrogen": [{"nearest_O_Å": 2.466, "its_metals": "Ga at 1.54 Å (3 O), Zn at 2.16 Å (4 O)", "Bader_charge_e": -0.37}]}, "end_over_the_start_eV": {"r²SCAN": 0.51, "HSE06": 0.56, "DD-PBE0": 0.56, "HISS": 0.53, "HSE06, relaxed": 0.56}, "barrier_eV": {"r²SCAN": 0.73, "HSE06": 0.75, "DD-PBE0": 0.74, "HISS": 0.66, "HSE06, relaxed": 0.75}, "barrier's_range_across_methods": {"eV": 0.09, "percent_of_their_mean": 13}, "zero-point_change_eV": 0.02, "rates": {"100 °C": {"prefactor_THz": 1.4, "log10_of_the_rate_per_second": {"r²SCAN": 2.3, "HSE06": 2.0, "DD-PBE0": 2.1, "HISS": 3.3, "HSE06, relaxed": 2.0}, "range_in_decades": 1.3, "H's_rate_over_D's": 0.9}, "250 °C": {"prefactor_THz": 1.8, "log10_of_the_rate_per_second": {"r²SCAN": 5.2, "HSE06": 5.0, "DD-PBE0": 5.1, "HISS": 5.9, "HSE06, relaxed": 5.0}, "range_in_decades": 0.9, "H's_rate_over_D's": 1.0}, "400 °C": {"prefactor_THz": 2.0, "log10_of_the_rate_per_second": {"r²SCAN": 6.8, "HSE06": 6.7, "DD-PBE0": 6.7, "HISS": 7.4, "HSE06, relaxed": 6.7}, "range_in_decades": 0.7, "H's_rate_over_D's": 1.0}}}, {"hop": "from H on metal to a hydroxyl", "saddles_on_the_way": 1, "H_moves_Å": [4.26], "film's_change": {"furthest_move": "O by 1.85 Å", "move_over_0.5_Å": "1 O and 1 Zn", "bonds_broken": "1 Ga–O and 2 Zn–O"}, "saddle": {"its_unstable_mode_moves_most": "H", "hydrogen": [{"nearest_O_Å": 1.374, "next_O_Å": 2.57, "between_those_O_Å": 3.18, "nearest_O's_metals": "Ga at 1.79 Å (4 O), Zn at 1.94 Å (4 O)", "its_metals": "Ga at 1.62 Å (3 O), Zn at 2.15 Å (4 O)", "Bader_charge_e": 0.02}], "atoms_within_3.5_Å_of_the_moving_H_xyz": "H 0.00 0.00 0.00; O 0.63 -0.94 0.78; Ga -1.10 1.18 -0.18; Zn 1.03 -1.61 -1.00; Ga 1.75 0.32 1.39; O -2.21 0.42 1.24; O -0.12 -0.95 -2.70; O 2.18 1.83 0.41; O -0.81 2.96 0.35; O -2.72 1.23 -1.12; O 2.81 -1.26 -1.59; O -0.06 -3.30 -1.16", "imaginary_wavenumber_cm⁻¹": 967}, "end": {"hydrogen_is": "a hydroxyl", "hydrogen": [{"nearest_O_Å": 0.964, "next_O_Å": 2.69, "between_those_O_Å": 2.71, "nearest_O's_metals": "Ga at 1.83 Å (4 O)", "Bader_charge_e": 0.58}], "trapped_electrons": {"in_a_bond_whose_level_is_mixed_with_r²SCAN's_highest_valence_state,_or_lies_under_it": "Ga with 3 O (and gains 0.69 e), Zn with 2 O (and gains 0.53 e)", "closest_of_those_metals": "Ga–Zn at 2.47 Å, against 3.36 in the perfect film"}}, "end_over_the_start_eV": {"r²SCAN": -0.03, "HSE06": -0.06, "DD-PBE0": -0.01, "HISS": 0.09, "HSE06, relaxed": -0.05}, "barrier_eV": {"r²SCAN": 1.47, "HSE06": 1.54, "DD-PBE0": 1.59, "HISS": 1.72, "HSE06, relaxed": 1.55}, "barrier's_range_across_methods": {"eV": 0.26, "percent_of_their_mean": 16}, "zero-point_change_eV": -0.06, "rates": {"100 °C": {"prefactor_THz": 140.0, "log10_of_the_rate_per_second": {"HSE06": -6.7, "DD-PBE0": -7.4, "HISS": -9.1, "HSE06, relaxed": -6.8}, "range_in_decades": 2.5, "H's_rate_over_D's": 2.4}, "250 °C": {"prefactor_THz": 76.0, "log10_of_the_rate_per_second": {"HSE06": -1.0, "DD-PBE0": -1.5, "HISS": -2.7, "HSE06, relaxed": -1.1}, "range_in_decades": 1.8, "H's_rate_over_D's": 1.8}, "400 °C": {"prefactor_THz": 59.0, "log10_of_the_rate_per_second": {"HSE06": 2.2, "DD-PBE0": 1.8, "HISS": 0.9, "HSE06, relaxed": 2.2}, "range_in_decades": 1.4, "H's_rate_over_D's": 1.6}}, "notes": ["At the saddle, in r²SCAN, the highest filled level lies over the conduction edge or within 0.3 eV of it, so in a larger cell the band may take its electrons."]}]}], "note_on_the_runs": "A run of rough relaxations has up to four, with the time of all and the steps of the longest.", "run_times": ["rough r²SCAN relaxations of a search, in our DFT code, 16 runs (172 atoms): 157 to 526 s each on 8 vCPUs (AMD EPYC, Intel Xeon).", "rough r²SCAN bands, with their saddles and descents, in our DFT code, 53 runs (172 atoms): 153 to 2,835 s each on 8 vCPUs (AMD EPYC, Intel Xeon).", "r²SCAN saddle search and single point, in our DFT code, 6 runs (172 atoms): 315 to 659 s each on 8 vCPUs (AMD EPYC).", "single points in HSE06, DD-PBE0, HISS, with the search for lower states, in our DFT code, 10 runs (172 atoms): 38 to 105 s each on one H200.", "HSE06 saddle search and single point, in our DFT code, 5 runs (172 atoms): 27 to 32 s each on one H200.", "r²SCAN relaxation and single point, in our DFT code, 5 runs (172 atoms): 261 to 377 s each on 8 vCPUs (AMD EPYC).", "HSE06 relaxation and single point, in our DFT code, 5 runs (172 atoms): 24 to 30 s each on one H200.", "the whole cell's rough r²SCAN force constants, by finite differences, in our DFT code, 7 runs (172 atoms): 175 to 232 s each on one H200.", "the whole cell's rough r²SCAN force constants, by finite differences, in our DFT code, 2 runs (172 atoms): 185 to 235 s each on one H100.", "single points in r²SCAN, HSE06, DD-PBE0, HISS, with the search for lower states, in our DFT code, 4 runs (172 atoms): 45 to 51 s each on one H100."]}